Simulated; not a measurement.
{"formula": "NdPO4", "space_group": "P2_1/c", "property": "the elastic constants, and the bulk, shear and Young's moduli", "method": {"name": "small strains, starting from the crystal as relaxed in r²SCAN+rVV10", "program": "our DFT code", "run_in": "r²SCAN+rVV10", "as_run": ["Our DFT code strained the relaxed crystal, in r²SCAN+rVV10."], "in_general": "The cell is strained slightly along each independent direction, its atoms are relaxed, and the elastic constants are read from the stresses, in the ground state's own method and magnetic order. The moduli are Hill's means for a dense polycrystal at 0 K. They say how a perfect crystal gives at first, and nothing of when it yields or breaks. Our DFT code, VASP or ABINIT gives the forces and stresses, and our own scripts fit the constants to them. Outside our DFT code they also relax the atoms, and they correct VASP's stress for its cutoff.", "caveats": ["Our PAW files hold the 4f electrons of Nd in the core, as those of a trivalent ion, so its 4f moments and levels are left out unless a method treats that shell by name."]}, "notes": ["Our DFT code strained the relaxed crystal, in r²SCAN+rVV10."], "values": {"bulk_modulus_in_GPa": 132, "shear_modulus_in_GPa": 65, "Young's_modulus_in_GPa": 167}, "structure": {"cell": {"a": 6.394, "b": 6.956, "c": 8.133, "beta": 126.4}, "sites": [["Nd", "4e", 0.1801, 0.1579, 0.2809], ["P", "4e", 0.3111, 0.6629, 0.1971], ["O", "4e", 0.118, 0.6664, 0.6187], ["O", "4e", 0.1935, 0.505, 0.2516], ["O", "4e", 0.3348, 0.606, 0.0259], ["O", "4e", 0.4101, 0.213, 0.124]], "relaxed_in": "r²SCAN+rVV10", "starting_structure": "a measured one from the Crystallography Open Database"}, "notes_on_the_results": {"notes": ["Elastic constants in GPa (atoms relaxed under strains of about 1%, x along a and y in the plane of a and b): C₁₁ = 284, C₁₂ = 74.3, C₁₃ = 76.8, C₂₂ = 249, C₂₃ = 78.4, C₃₃ = 219, C₄₄ = 59.0, C₅₅ = 52.7, C₆₆ = 55.6, C₁₅ = −0.3, C₂₅ = −20.1, C₃₅ = −17.1, C₄₆ = −15.9.", "A polycrystal, by Hill's mean: bulk modulus 132 GPa, shear modulus 64.8 GPa, Young's modulus 167 GPa, Poisson's ratio 0.29."]}, "run_times": {"this_calculation": ["Our DFT code, r²SCAN+rVV10 relaxation in a fixed cell for the elastic constants, 9 runs (24 atoms, 72 k-points): from 11 s (1 step) to 1.9 min (6 steps) on 16 vCPUs, summing to 9.2 min."]}}